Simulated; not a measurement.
{"formula": "PbS", "space_group": "Fm-3m", "property": "a dopant's or impurity's charge states, levels and formation energy", "of": {"defect": "interstitial W"}, "series": ["Guests between the atoms in PbS (Fm-3m)", "W between the atoms in different crystals"], "results": {"r²SCAN+rVV10": {"method": {"name": "r²SCAN+rVV10 supercell at one k-point, searched from several starting structures in PBEsol, corrected for its size, and set against HSE06's band edges, with the energies of the states that are stable or nearly so from a larger supercell of 128 atoms at four k-points", "program": "VASP 6.6.1 for the supercells and the alignment of the band edges, and our DFT code for the host's permittivities, gap in HSE06 and competing phases, with our own scripts for the search, the relaxations and the size correction", "known_error": "As it's run here, against 10 measured levels of interstitials (all in Si or Ge), this method was 0.08 eV off on average, or 7% of the gap (18% at worst), where guessing mid-gap is 27% off. Any that it didn't find in the gap (2) count as at its edge. That passed our mark. As it's run here, against 33 measured levels of 4d and 5d metals on a site (21 in Si or Ge), this method was 0.18 eV off on average, or 14% of the gap (35% at worst), and mostly too high, where guessing mid-gap is 26% off. Any that it didn't find in the gap (5) count as at its edge. That passed our mark. For impurities of all sorts it missed our pass mark in Ge, since it lacked over a fifth of the levels and it often mistook the change from one guest to another: 29 levels were 24% of the gap off on average, and mostly too high. The tests of the method as it's run here weren't blind: the calculation, and our rules for which values count, were refined after results on those cases had been seen, though nothing was fitted to them. Formation energies were checked only for 8 interstitial 3d metals in Si, and were 0.43 eV (16%) from measured ones on average, and mostly too low.", "formation_energies": "They are VASP's, all lowered by 0.09 eV, which is our DFT code's difference from it on single points at a charge of +4, each with its own elements. That is because VASP's PAW files here are lighter."}, "values": {"host_band_gap_in_HSE06_eV": 0.8, "stable_charges": null, "transition_levels": [{"charges": "+6/+5", "above_valence_band_eV": 0.07, "below_conduction_band_eV": 0.73}, {"charges": "+5/+4", "above_valence_band_eV": 0.13, "below_conduction_band_eV": 0.68}, {"charges": "+4/+3", "above_valence_band_eV": 0.67, "below_conduction_band_eV": 0.13}, {"charges": "+3/+2", "above_valence_band_eV": null, "below_conduction_band_eV": null}], "formation_energy_with_fermi_level_at_valence_band_top_eV": {"+6": 1.67, "+5": 1.74, "+4": 1.86, "+3": 2.54, "+2": null}, "formation_energy_with_fermi_level_in_mid_gap_eV": 3.47, "growth_for_these_energies": {"favours_the_defect": "most", "chemical_potentials_from_elements_at_0_K_eV": {"W": -0.07}, "in_equilibrium_with": ["elemental Pb", "solid WS₂ from the Materials Project"]}, "unpaired_electrons": {"+6": 0, "+5": 1, "+4": 2, "+3": null}}, "bader_charges": {"method": "Bader's partition of r²SCAN+rVV10's density in our DFT code, on VASP's structures and spins, in units of e. They are usually much smaller than formal charges.", "by_the_cell's_charge": {"+6": {"guest": 1.73, "nearest_neighbours": [{"element": "S", "count": 4, "mean_charge": -0.8, "in_the_perfect_crystal": -1.06}]}, "+5": {"guest": 1.59, "nearest_neighbours": [{"element": "S", "count": 4, "mean_charge": -0.88, "in_the_perfect_crystal": -1.06}]}, "+4": {"guest": 1.43, "nearest_neighbours": [{"element": "S", "count": 4, "mean_charge": -0.94, "in_the_perfect_crystal": -1.06}]}, "+3": {"guest": 1.29, "nearest_neighbours": [{"element": "S", "count": 4, "mean_charge": -0.98, "in_the_perfect_crystal": -1.06}]}, "+1": {"guest": 1.01, "nearest_neighbours": [{"element": "Pb", "count": 1, "mean_charge": 0.62, "in_the_perfect_crystal": 1.06}, {"element": "S", "count": 3, "mean_charge": -1.01, "in_the_perfect_crystal": -1.06}]}}}, "second_code": {"method": "Our DFT code repeated the stable states in r²SCAN+rVV10 as single points on VASP's structures and spins, with its own PAW files and its own energies of the elements. It then searched each for a lower electronic state, with the spin free and the atoms held. The structures, the band edges, any change in a larger supercell and any hydrogen-like estimate are taken from the first calculation, so those aren't checked.", "levels_above_valence_band": {"(+6/+5)": {"VASP_eV": 0.07, "dft_eV": 0.09, "difference_as_percent_of_the_gap": 2.1}, "(+5/+4)": {"VASP_eV": 0.13, "dft_eV": 0.15, "difference_as_percent_of_the_gap": 2.4}, "(+4/+3)": {"VASP_eV": 0.67, "dft_eV": 0.69, "difference_as_percent_of_the_gap": 1.9}}, "formation_energy_from_the_elements_in_mid_gap": {"VASP_eV": 3.49, "dft_eV": 3.4, "difference_as_percent": -2.4}, "search_by_charge": {"+6": "It found no state more than 0.05 eV lower.", "+5": "It found no state more than 0.05 eV lower.", "+4": "It found no state more than 0.05 eV lower.", "+3": "It found no state more than 0.05 eV lower.", "+1": "It found no state more than 0.05 eV lower."}}, "g0w0": {"method": "Our DFT code ran G₀W₀ from r²SCAN, without spin–orbit coupling, on the host's own cell, with a k-mesh of 4×4×4, and on the defect's closed shells, with the supercell's 54 sites and one k-point. A closed shell's quasiparticle gives the level with the atoms held, and our own code corrects that for the cell's size, taking its charge as a point. VASP's energy of the relaxation that follows is added where an electron leaves, and subtracted where one arrives. A level that takes several electrons at once is the mean of its steps. These levels weren't converged in the cell's size or checked against measurements, and a d or f level can depend strongly on the functional from which G₀W₀ starts.", "host's_gap_eV": 0.96, "levels": {"(+6/+5)": {"r²SCAN+rVV10's_level_as_percent_of_HSE06's_gap": 9, "G₀W₀'s_level_above_its_valence_band_eV": 0.23, "as_percent_of_its_gap": 24, "steps": [{"from_charge": 6, "to_charge": 5, "G₀W₀'s_level_with_the_atoms_held_eV": 0.48, "r²SCAN+rVV10's_relaxation_energy_eV": 0.38, "change_in_a_larger_supercell_eV": 0.13}]}}}}, "HSE06": {"method": {"name": "HSE06 supercell at one k-point, with the atoms relaxed from where r²SCAN+rVV10 left them after a search in PBEsol, and corrected for its size, with r²SCAN+rVV10's changes of energy in a larger supercell of 128 atoms at four k-points", "program": "Our DFT code, after the semilocal runs in VASP 6.6.1, with our own scripts for the search, the relaxations and the size correction", "known_error": "As it's run here, against 9 measured levels of interstitials (all in Si or Ge), this method was 0.13 eV off on average, or 12% of the gap (28% at worst), where guessing mid-gap is 26% off. Any that it didn't find in the gap (2) count as at its edge. That missed our pass mark, since it lacked over a fifth of the levels. It gave no value for 1 more. As it's run here, against 33 measured levels of 4d and 5d metals on a site (21 in Si or Ge), this method was 0.12 eV off on average, or 10% of the gap (32% at worst), and mostly too high, where guessing mid-gap is 26% off. Any that it didn't find in the gap (6) count as at its edge. That passed our mark. For impurities of all sorts it missed our pass mark in Ge, since it lacked over a fifth of the levels and it often mistook the change from one guest to another: 30 levels were 24% of the gap off on average, and mostly too high. The tests of the method as it's run here weren't blind: the calculation, and our rules for which values count, were refined after results on those cases had been seen, though nothing was fitted to them."}, "values": {"host_band_gap_eV": 0.8, "stable_charges": null, "transition_levels": [{"charges": "+5/+4", "above_valence_band_eV": 0.08, "below_conduction_band_eV": 0.72}, {"charges": "+4/+3", "above_valence_band_eV": 0.72, "below_conduction_band_eV": 0.08}, {"charges": "+3/+1", "above_valence_band_eV": null, "below_conduction_band_eV": null}, {"charges": "+1/0", "above_valence_band_eV": null, "below_conduction_band_eV": null}]}}, "DD-RSH-CAM": {"method": {"name": "DD-RSH-CAM supercell at one k-point, with the atoms relaxed from where r²SCAN+rVV10 left them after a search in PBEsol, and corrected for its size, with r²SCAN+rVV10's changes of energy in a larger supercell of 128 atoms at four k-points", "program": "Our DFT code, after the semilocal runs in VASP 6.6.1, with our own scripts for the search, the relaxations and the size correction", "known_error": "As it's run here, against 9 measured levels of interstitials (all in Si or Ge), this method was 0.23 eV off on average, or 20% of the gap (54% at worst), and mostly too high, where guessing mid-gap is 26% off. Any that it didn't find in the gap (2) count as at its edge. That missed our pass mark, since it lacked over a fifth of the levels. It gave no value for 1 more. As it's run here, against 31 measured levels of 4d and 5d metals on a site (21 in Si or Ge), this method was 0.17 eV off on average, or 13% of the gap (32% at worst), and mostly too high, where guessing mid-gap is 25% off. Any that it didn't find in the gap (6) count as at its edge. That passed our mark. It gave no value for 2 more. For impurities of all sorts it missed our pass mark in Ge, since it lacked over a fifth of the levels and it often mistook the change from one guest to another: 30 levels were 23% of the gap off on average, and mostly too high. The tests of the method as it's run here weren't blind: the calculation, and our rules for which values count, were refined after results on those cases had been seen, though nothing was fitted to them."}, "values": {"host_band_gap_eV": 0.59, "stable_charges": null, "transition_levels": [{"charges": "+4/+3", "above_valence_band_eV": 0.55, "below_conduction_band_eV": 0.04}, {"charges": "+3/+2", "above_valence_band_eV": null, "below_conduction_band_eV": null}, {"charges": "+2/+1", "above_valence_band_eV": null, "below_conduction_band_eV": null}, {"charges": "+1/0", "above_valence_band_eV": null, "below_conduction_band_eV": null}]}}}, "agreement": "This defect has no settled list of stable charges in r²SCAN+rVV10, HSE06 or DD-RSH-CAM, so the functionals aren't compared on those, or on whether it has donor or acceptor levels. Of the levels that can be compared, (+4/+3) differs most: r²SCAN+rVV10, HSE06 and DD-RSH-CAM put it 84%, 90% and 93% of the way up their gaps, and differ by 9% of the gap. Levels that aren't settled in r²SCAN+rVV10, HSE06 and DD-RSH-CAM are left out of this comparison, and may differ more. These results aren't independent: the hybrids start from r²SCAN+rVV10's structures and spins, or from each other's, and try no other charge, and r²SCAN+rVV10 takes HSE06's band edges.", "formation_energy_from_the_elements_in_mid_gap": {"about": "The guest comes from its element at 0 K, and any atom that it replaces returns to its own, so no compound limits their chemical potentials. The Fermi level is in the middle of HSE06's gap, and each method has its own lowest charge there. The elements have r²SCAN's structures and magnetic orders in each method, but for weak moments and moves worth under 0.05 eV, and any change that r²SCAN found in a larger supercell is added in each. Unless it's noted otherwise, the r²SCAN and rev-vdW-DF2 values are VASP's, shifted by our DFT code's difference from it on single points in r²SCAN. The HSE06 value comes from the same code and supercells as its levels, with no dispersion forces. The rev-vdW-DF2 value comes from single points in VASP on r²SCAN's structures and spins, at each charge within 0.5 eV of the lowest in r²SCAN. HSE06's and rev-vdW-DF2's formation energies haven't been checked against measurements.", "r²SCAN+rVV10": {"program": "VASP, shifted towards our DFT code", "charge": 4, "energy_eV": 3.4}, "HSE06": {"no_value": "It isn't settled in this method."}, "rev-vdW-DF2": {"program": "VASP, shifted towards our DFT code", "charge": 4, "energy_eV": 3.74}, "agreement": {"on_the_sign": "they agree", "spread_eV": 0.34, "spread_as_percent_of_the_mean_size": 10}}, "explaining_quantities": {"about": "These are for the first supercell, and the charges that came out stable, except those whose energy is only an estimate. Each functional relaxes from the last one's structure, and stops once it's predicted to gain under 8 meV more (16 in r²SCAN, after its first step), so distances may be a few hundredths of an Å off its own minimum, or still the last one's. One k-point can split bonds that should be equal, by as much as 6% for a soft centre in a narrow gap, and so a splitting of that size doesn't show a real distortion. A guest's move off its site may be false too. Orbitals are Kohn–Sham ones at the supercell's one k-point, which misses the band edges, and count from that functional's own valence-band top with no correction for the cell's charge, so they aren't transition levels. The nearest atoms needn't all be bonded.", "host_band_edges_on_r²SCAN+rVV10's_structure_with_the_mean_potentials_aligned": {"r²SCAN+rVV10": {"valence_band_top_eV": 0.0, "conduction_band_bottom_eV": 0.6}, "HSE06": {"valence_band_top_eV": -0.15, "conduction_band_bottom_eV": 0.66}}, "host_static_permittivity_in_r²SCAN_principal_values": [217.1, 217.1, 217.1], "r²SCAN+rVV10": {"moments_and_shares": "within VASP's atomic spheres", "by_charge": {"+6": {"is_settled": false, "nearest_atoms_Å": {"S": [2.23, 2.23, 2.24, 2.24]}, "largest_move_of_a_host_atom_Å": 0.65, "the_cell's_moment_μB": 0, "highest_filled_orbital": {"eV": -0.5, "percent_on_the_guest": 1}, "lowest_empty_orbital": {"eV": 0.16, "percent_on_the_guest": 64}}, "+5": {"is_settled": false, "nearest_atoms_Å": {"S": [2.27, 2.27, 2.29, 2.29]}, "largest_move_of_a_host_atom_Å": 0.6, "the_cell's_moment_μB": 1, "moment_on_the_guest_μB": 0.72, "highest_filled_orbital": {"eV": -0.15, "percent_on_the_guest": 58}, "lowest_empty_orbital": {"eV": 0.37, "percent_on_the_guest": 62}}, "+4": {"is_settled": false, "nearest_atoms_Å": {"S": [2.31, 2.32, 2.33, 2.4], "Pb": [2.87]}, "largest_move_of_a_host_atom_Å": 0.54, "the_cell's_moment_μB": 2, "moment_on_the_guest_μB": 1.38, "highest_filled_orbital": {"eV": 0.0, "percent_on_the_guest": 58}, "lowest_empty_orbital": {"eV": 0.64, "percent_on_the_guest": 33}}, "+3": {"is_settled": false, "nearest_atoms_Å": {"S": [2.29, 2.43, 2.43, 2.44]}, "largest_move_of_a_host_atom_Å": 0.5, "the_cell's_moment_μB": 3, "moment_on_the_guest_μB": 1.76, "highest_filled_orbital": {"eV": 0.25, "percent_on_the_guest": 38}, "lowest_empty_orbital": {"eV": 0.66, "percent_on_the_guest": 21}}, "+1": {"is_settled": false, "nearest_atoms_Å": {"S": [2.28, 2.33, 2.34], "Pb": [2.75]}, "largest_move_of_a_host_atom_Å": 1.19, "the_cell's_moment_μB": 3, "moment_on_the_guest_μB": 1.79, "highest_filled_orbital": {"eV": 0.54, "percent_on_the_guest": 46}, "lowest_empty_orbital": {"eV": 0.85, "percent_on_the_guest": 17}}}}, "HSE06": {"moments_and_shares": "Hirshfeld's and Voronoi's, in our DFT code", "by_charge": {"+5": {"is_settled": false, "nearest_atoms_Å": {"S": [2.27, 2.27, 2.29, 2.29]}, "largest_move_of_a_host_atom_Å": 0.6, "the_cell's_moment_μB": 1, "moment_on_the_guest_μB": 0.68, "highest_filled_orbital": {"eV": -0.38, "percent_on_the_guest": 28}, "lowest_empty_orbital": {"eV": 0.77, "percent_on_the_guest": 41}}, "+4": {"is_settled": false, "nearest_atoms_Å": {"S": [2.3, 2.31, 2.31, 2.42], "Pb": [2.83]}, "largest_move_of_a_host_atom_Å": 0.58, "the_cell's_moment_μB": 2, "moment_on_the_guest_μB": 1.3, "highest_filled_orbital": {"eV": -0.18, "percent_on_the_guest": 35}, "lowest_empty_orbital": {"eV": 0.96, "percent_on_the_guest": 13}}, "+3": {"is_settled": false, "nearest_atoms_Å": {"S": [2.29, 2.42, 2.42, 2.42]}, "largest_move_of_a_host_atom_Å": 0.5, "the_cell's_moment_μB": 3, "moment_on_the_guest_μB": 1.69, "highest_filled_orbital": {"eV": 0.29, "percent_on_the_guest": 23}, "lowest_empty_orbital": {"eV": 0.96, "percent_on_the_guest": 8}}, "+1": {"is_settled": false, "nearest_atoms_Å": {"S": [2.29, 2.34, 2.35], "Pb": [2.78]}, "largest_move_of_a_host_atom_Å": 1.21, "the_cell's_moment_μB": 3, "moment_on_the_guest_μB": 1.85, "highest_filled_orbital": {"eV": 0.5, "percent_on_the_guest": 29}, "lowest_empty_orbital": {"eV": 1.12, "percent_on_the_guest": 5}}}}, "DD-RSH-CAM": {"moments_and_shares": "Hirshfeld's and Voronoi's, in our DFT code", "by_charge": {"+4": {"is_settled": false, "nearest_atoms_Å": {"S": [2.3, 2.31, 2.31, 2.39], "Pb": [2.86]}, "largest_move_of_a_host_atom_Å": 0.55, "the_cell's_moment_μB": 2, "moment_on_the_guest_μB": 1.32, "highest_filled_orbital": {"eV": -0.3, "percent_on_the_guest": 33}, "lowest_empty_orbital": {"eV": 0.78, "percent_on_the_guest": 11}}, "+3": {"is_settled": false, "nearest_atoms_Å": {"S": [2.3, 2.41, 2.42, 2.42]}, "largest_move_of_a_host_atom_Å": 0.5, "the_cell's_moment_μB": 3, "moment_on_the_guest_μB": 1.69, "highest_filled_orbital": {"eV": 0.16, "percent_on_the_guest": 21}, "lowest_empty_orbital": {"eV": 0.78, "percent_on_the_guest": 7}}}}}, "structure": {"host": {"relaxed_in": "r²SCAN+rVV10", "relaxed_by": "our DFT code", "cell": {"a": 5.942}, "sites": [["Pb", "4a", 0, 0, 0], ["S", "4b", 0.5, 0.5, 0.5]], "starting_structure": "a measured one from the Crystallography Open Database"}, "defect_in_r²SCAN+rVV10": {"supercell_vectors_Å": [[8.913, 0.0, -8.913], [0.0, 8.913, -8.913], [8.913, 8.913, 0.0]], "the_16_nearest_atoms_from_the_guest_by_charge_Å": {"+6, not settled": [["S", 1.32, -1.23, 1.32], ["S", -1.31, -1.24, -1.32], ["S", 1.27, 1.33, -1.28], ["S", -1.27, 1.33, 1.28], ["Pb", 1.81, -1.85, -1.82], ["Pb", -1.82, -1.85, 1.81], ["Pb", -1.85, 1.88, -1.85], ["Pb", 1.85, 1.89, 1.85], ["S", 1.48, -1.45, -4.51], ["S", -1.48, -1.46, 4.51], ["S", 4.51, -1.46, -1.48], ["S", -4.52, -1.45, 1.49], ["Pb", -1.5, 4.51, 1.5], ["Pb", 1.5, 4.51, -1.5], ["Pb", 4.5, 1.53, -1.51], ["Pb", -1.52, 1.53, 4.5]], "+5, not settled": [["S", -1.42, -1.06, -1.42], ["S", 1.42, -1.06, 1.43], ["S", 1.29, 1.38, -1.3], ["S", -1.29, 1.38, 1.3], ["Pb", 1.78, -1.74, -1.78], ["Pb", -1.78, -1.74, 1.77], ["Pb", -1.82, 1.95, -1.82], ["Pb", 1.82, 1.95, 1.82], ["Pb", 1.53, -4.36, 1.53], ["Pb", -1.53, -4.37, -1.53], ["S", 1.49, -1.38, -4.46], ["S", 4.46, -1.38, -1.49], ["S", -1.49, -1.38, 4.46], ["S", -4.46, -1.38, 1.49], ["S", 1.47, -4.46, -1.47], ["S", -1.48, -4.46, 1.47]], "+4, not settled": [["S", -1.21, 1.52, 1.25], ["S", 1.6, -1.21, 1.17], ["S", -1.15, -1.24, -1.59], ["S", 1.47, 1.22, -1.45], ["Pb", -1.59, -1.77, 1.6], ["Pb", -1.54, 1.85, -1.98], ["Pb", 2.01, 1.86, 1.54], ["Pb", 1.95, -1.7, -1.95], ["S", -4.27, -1.44, 1.33], ["S", -1.31, -1.45, 4.29], ["Pb", -4.3, 1.56, 1.33], ["Pb", -1.32, 1.56, 4.31], ["S", -1.28, -4.43, 1.32], ["Pb", -4.31, -1.48, -1.7], ["Pb", 1.71, -1.48, 4.32], ["S", -4.33, 1.52, -1.65]], "+3, not settled": [["S", -1.27, 1.38, 1.32], ["S", 1.6, -1.52, 1.03], ["S", 1.58, 0.99, -1.56], ["S", -1.0, -1.55, -1.6], ["Pb", -1.54, -1.98, 1.52], ["Pb", -1.57, 1.51, -2.01], ["Pb", 2.02, 1.52, 1.57], ["Pb", 1.91, -1.94, -1.91], ["Pb", -4.32, 1.29, 1.28], ["Pb", -1.28, 4.33, 1.26], ["Pb", -1.29, 1.28, 4.33], ["S", -1.25, -1.71, 4.27], ["S", -4.27, -1.7, 1.28], ["S", -1.24, 4.29, -1.71], ["S", -4.31, 1.26, -1.7], ["S", 1.74, 4.32, 1.27]], "+1, not settled": [["S", -0.93, -0.93, -1.87], ["S", -0.74, 1.92, 1.1], ["S", 1.94, -0.69, 1.11], ["Pb", -1.51, -1.53, 1.72], ["Pb", 2.29, -0.81, -2.0], ["Pb", -0.83, 2.32, -2.03], ["Pb", 2.28, 2.28, 1.1], ["S", 2.18, 2.18, -1.89], ["S", -4.07, -0.62, 0.99], ["S", -0.68, -4.1, 0.96], ["S", -0.69, -0.63, 4.28], ["Pb", -0.82, -3.89, -1.87], ["Pb", -3.9, -0.8, -1.88], ["Pb", 2.13, -3.81, 1.07], ["Pb", -3.84, 2.18, 1.06], ["Pb", 2.14, -0.79, 4.09]]}}}, "notes": {"on all the methods": ["Charges from +6 to 0 were calculated, in a supercell of 54 atoms whose images lie 12.6 Å apart. There, at one mean-value k-point, away from Γ, VASP relaxed 87 defect structures with PBEsol, and then, with r²SCAN+rVV10, the best at each charge that the defect held. A relaxation stops, often at its first step in the second functional, once it is predicted to gain under 4 meV more in the first or 8 meV in the second (16 after its first step), and that gain is counted. One that runs out of steps may have up to 50 meV left. The size correction (after Kumagai and Oba) uses a static permittivity of over 200. Of the structures in PBEsol, 60 began from random places, at charges of +6, +5, +4, +3, +2, +1 and 0. Where PBEsol left other forms near the best there, the lowest few were relaxed in r²SCAN+rVV10 too. Last, three in PBEsol began from the best structure of a nearby charge. That stage, with its finds carried to nearby charges, lowered the first supercell's own state by 0.13 eV at +1. Since the first supercell's size can decide between close structures, two more of them, at charges of +3 and 0, were relaxed in r²SCAN+rVV10 in a larger one too. No clearly lower state came of that.", "Only its likeliest places and some random ones were calculated, so a lower one may have been missed.", "A guest that takes a host atom's site, and leaves that atom between the others, can count as this defect too, but the search often misses such forms. The values aren't compared with those of the two as separate defects, which may cost less.", "Only the nearest neighbours are listed, so longer bonds may be left out.", "Every value leaves out spin–orbit coupling, which in r²SCAN+rVV10 narrows the host's gap by 0.48 eV (82%). It is strong in the 5d shell of W, so any level or spin that involves that shell is less sure.", "The host was relaxed with its symmetry kept. On a coarser k-mesh that both codes took, VASP's gap with the supercell's PAW files differs from our DFT code's in HSE06 by +0.011 eV (+1.4%), and in DD-RSH-CAM by +0.051 eV (+8.7%). The conduction-band bottom is set by our DFT code's gap, so depths below it from VASP's cells would change by as much against VASP's own.", "DD-RSH-CAM's share of exact exchange comes from the electronic permittivity in r²SCAN, and wasn't made self-consistent. Fitted to the screening in the random-phase approximation on r²SCAN's bands, its inverse range is 1.22 Å⁻¹.", "Spin–orbit coupling closes the host's gap in r²SCAN, or nearly does, and may invert its bands, so that gap's change may understate how far the edges move.", "The search can still miss a lower structure. In 91 settled defects of a random sample, twelve further random starting structures at each charge that they held lowered the least energy at some Fermi level by over 0.1 eV in 11, in r²SCAN's first supercell. The median of those falls was 0.4 eV (17% of the gap), and the largest 1.9 eV. Counting unstable charges too, 27 of 424 states fell by over 0.1 eV. This record's values include no such further random structures.", "At a charge of +1, the stage with random starts replaced the search's earlier state, for a gain of under 0.5 eV. That earlier state didn't go on to any larger supercell or hybrid, where it could be the lower. ", "To scale any error here, 0.1 eV is 12% of this crystal's gap in HSE06. The tests and other runs of ours that the methods' notes cite mostly used earlier builds of the programs."], "on r²SCAN+rVV10": ["Aligned by the mean electrostatic potential, HSE06's valence-band top lies 0.15 eV below r²SCAN+rVV10's, and its conduction-band bottom 0.06 eV above r²SCAN+rVV10's, whose gap is 0.60 eV with the supercell's settings. Unless it is said below, a deep level stays put while those edges move, so its depth changes by that edge's shift.", "With r²SCAN+rVV10, VASP also relaxed the states that are stable or nearly so in a larger supercell, of 128 atoms whose images lie 16.8 Å apart, and corrected them likewise. That changed their energies by −0.10 eV at +6, +0.03 eV at +5, −0.03 eV at +4, +0.11 eV at +3, +0.16 eV at +2, +0.17 eV at +1 and +0.40 eV at 0. In that cell they and the perfect crystal were last relaxed with four k-points in place of one, which by itself changed their energies by up to 0.05 eV. The results include those changes, while the structures are the first cell's. Any other charge takes the change of the nearest one that was repeated. Counting from the valence-band top, the first cell alone gave (+5/+4) at 0.19 eV; (+4/+3) at 0.54 eV; (+3/+1) at 0.69 eV; (+1/0) not settled. A still larger cell might move (+6/+5) and (+4/+3) by up to as much again, either way.", "The level (+3/+2) isn't given: a further electron may well be held like the one before it, but this method can't show how deeply. Whatever that state's energy, the charges +3 and +1 cross 0.72 eV above the valence-band top and 0.08 eV below the conduction-band bottom. It isn't known whether the defect can turn negative.", "At a charge of +4, with two unpaired electrons and 85% of the atoms' spin on one W, it has 4 S at 2.31 to 2.40 Å. At a charge of +3, with three unpaired electrons and 77% of the atoms' spin on one W, it has 4 S at 2.29 to 2.44 Å. At a charge of +5, with one unpaired electron and 86% of the atoms' spin on one W, it has 4 S at 2.28 Å. At a charge of +6, it has 4 S at 2.24 Å. At a charge of +1, with three unpaired electrons and 79% of the atoms' spin on one W, it has 3 S at 2.28 to 2.34 Å and 1 Pb at 2.75 Å, and one Pb atom has moved 1.2 Å away from it.", "From its element at 0 K, whatever else that would form, it costs 0.07 eV less.", "Where W has a partly filled d or f shell, its levels are less sure, since r²SCAN misplaces such a shell. The spin isn't settled, since in the first supercell, with one unpaired electron the charge of +3 lies only about 0.13 eV higher than with three; and with one unpaired electron the charge of +1 lies only about 0.03 eV higher than with three. That near the valence-band top, and at so high a charge, (+6/+5) and (+5/+4) may not lie in the gap at all, given the error of the correction for the cell's size. At a charge of +6 the correction for the cell's size is 1.4 eV. It takes the charge as a point, and hasn't been tested here at so high a charge, so what rests on that state is less sure than usual.", "These further numbers aren't settled. By r²SCAN+rVV10's own states, at +6, +5, +4, +3, +2, +1 and 0, (+3/+2) lies 0.03 eV inside the conduction band, and (+1/0) lies 0.39 eV inside the conduction band.", "Whether a charge more negative than +2 is stable isn't known, since that turns on an energy that this method can't give.", "These numbers aren't settled, and are only for information. The charges that came out stable are +6, +5, +4, +3, +1 and 0. With the Fermi level at the valence-band top, the formation energy came out at 3.33 eV or less at a charge of +2, 3.98 eV at +1 and 4.79 eV or less at 0. A bound isn't a run's energy, but that of the next charge with a weakly bound carrier added. Counted from the valence-band top, the runs put the level (+3/+1) at 0.72 eV.", "The level (+6/+5) lies inside r²SCAN's own valence band, and would leave the gap if it moved with that edge to HSE06's. The level (+5/+4) lies inside r²SCAN's own valence band, and would leave the gap if it moved with that edge to HSE06's. The charge +5 is stable by only 0.03 eV, which is within this method's error, so it may not be stable at all.", "The chemical potentials rest on energies at 0 K in r²SCAN+rVV10, by our DFT code, of the elements, the host and any competing phases, each relaxed within its symmetry and searched for lower magnetic states in small cells. Those phases were picked from lists of known and predicted crystals by earlier calculations and learned potentials' estimates, so one may have been missed. Unmeasured cells that seem to be only the host with a little of the guest weren't counted."], "on HSE06": ["Our DFT code then relaxed the perfect cell and eleven of the defect's structures in HSE06, on the same lattice but without dispersion forces. The perfect cell's atoms hardly moved. The valence-band top is the perfect cell's highest level, moved by HSE06's step from its k-point to the true top, and the gap of 0.8 eV is HSE06's by our DFT code.", "At each structure's end our DFT code searched for a lower electronic state, with the net spin free. The atoms were held in that search, so it can miss a state that is lower only once they have moved. For the states that count it found none more than 0.03 eV lower.", "With r²SCAN+rVV10, VASP also relaxed the states that are stable or nearly so in a larger supercell, of 128 atoms whose images lie 16.8 Å apart, and corrected them likewise. That changed their energies by −0.10 eV at +6, +0.03 eV at +5, −0.03 eV at +4, +0.11 eV at +3, +0.16 eV at +2, +0.17 eV at +1 and +0.40 eV at 0. In that cell they and the perfect crystal were last relaxed with four k-points in place of one, which by itself changed their energies by up to 0.05 eV. HSE06 wasn't run in that cell, and its energies at those charges are given the same changes. A still larger cell might move a level by up to as much again, either way. Any other charge takes the change of the nearest one that was repeated.", "As the Fermi level rises through the gap, the defect's charge seems to go from +5 to +4, then +3, then +1, then 0. (+5/+4) lies 0.08 eV above the valence-band top and 0.72 eV below the conduction-band bottom. (+4/+3) lies 0.72 eV above the valence-band top and 0.08 eV below the conduction-band bottom. (+3/+1) isn't settled: at a charge of +2, a further electron may well be held like the one before it, but this method can't show by how much. Whatever that state's energy, the charges +3 and +1 cross 0.75 eV above the valence-band top and 0.06 eV below the conduction-band bottom. The charge of +1 may not be stable at all, since the state at a charge of +2 may lie lower. (+1/0) isn't settled: at a charge of 0, a further electron may well be held like the one before it, but this method can't show by how much. It isn't known whether the defect can turn negative.", "Counting from the valence-band top, the study from r²SCAN+rVV10's energies, in the same gap, has (+6/+5) at 0.07 eV; (+5/+4) at 0.13 eV; (+4/+3) at 0.67 eV; (+3/+1) unsettled at 0.72 eV; (+1/0) not settled. Not all of that study's levels are settled.", "At a charge of +4, with two unpaired electrons and 64% of the atoms' spin on one W, it has 4 S at 2.30 to 2.42 Å. At a charge of +5, with one unpaired electron and 65% of the atoms' spin on one W, it has 4 S at 2.28 Å. At a charge of +3, with three unpaired electrons and 56% of the atoms' spin on one W, it has 4 S at 2.29 to 2.42 Å. At a charge of +1, with three unpaired electrons and 62% of the atoms' spin on one W, it has 3 S at 2.29 to 2.35 Å and 1 Pb at 2.78 Å, and one Pb atom has moved 1.2 Å away from it.", "The defect's own relaxation in HSE06 gained 0.03 eV at +6, 0.03 eV at +5, 0.03 eV at +4, 0.02 eV at +3, 0.03 eV at +2, 0.03 eV at +1 and 0.07 eV at 0.", "Where W has a partly filled d or f shell, its levels are less sure, since its starting structures and spins come from semilocal functionals, and a hybrid too can misplace such a shell. That near the valence-band top, and at so high a charge, (+5/+4) may not lie in the gap at all, given the error of the correction for the cell's size. At a charge of +5 the correction for the cell's size is 0.4 eV. It takes the charge as a point, and hasn't been tested here at so high a charge, so what rests on that state is less sure than usual.", "These further numbers aren't settled. By HSE06's own states, at +6, +5, +4, +3, +2, +1 and 0, (+3/+2) lies 0.02 eV inside the conduction band, and (+1/0) lies 0.48 eV inside the conduction band."], "on DD-RSH-CAM": ["Our DFT code then relaxed the perfect cell and eleven of the defect's structures in DD-RSH-CAM, on the same lattice but without dispersion forces. The perfect cell's atoms hardly moved. The valence-band top is the perfect cell's highest level, moved by DD-RSH-CAM's step from its k-point to the true top, and the gap of 0.6 eV is DD-RSH-CAM's by our DFT code. DD-RSH-CAM's share of exact exchange falls from 100% at short range to 7% at long range, which is the inverse of the crystal's electronic permittivity, and is half way between at 0.4 Å.", "At each structure's end our DFT code searched for a lower electronic state, with the net spin free. The atoms were held in that search, so it can miss a state that is lower only once they have moved. For the states that count it found none more than 0.03 eV lower.", "With r²SCAN+rVV10, VASP also relaxed the states that are stable or nearly so in a larger supercell, of 128 atoms whose images lie 16.8 Å apart, and corrected them likewise. That changed their energies by −0.10 eV at +6, +0.03 eV at +5, −0.03 eV at +4, +0.11 eV at +3, +0.16 eV at +2, +0.17 eV at +1 and +0.40 eV at 0. In that cell they and the perfect crystal were last relaxed with four k-points in place of one, which by itself changed their energies by up to 0.05 eV. DD-RSH-CAM wasn't run in that cell, and its energies at those charges are given the same changes. A still larger cell might move a level by up to as much again, either way. Any other charge takes the change of the nearest one that was repeated.", "As the Fermi level rises through the gap, the defect's charge seems to go from +4 to +3, then +2, then +1, then 0. (+4/+3) lies 0.55 eV above the valence-band top and 0.04 eV below the conduction-band bottom. (+3/+2) isn't settled: at a charge of +2, a further electron may well be held like the one before it, but this method can't show by how much. (+2/+1) isn't settled: at a charge of +2, a further electron may well be held like the one before it, but this method can't show by how much. (+1/0) isn't settled: at a charge of +1, a further electron may well be held like the one before it, but this method can't show by how much. It isn't known whether the defect can turn negative.", "Counting from the valence-band top, the study from r²SCAN+rVV10's energies, in HSE06's gap of 0.8 eV, has (+6/+5) at 0.07 eV; (+5/+4) at 0.13 eV; (+4/+3) at 0.67 eV; (+3/+1) unsettled at 0.72 eV; (+1/0) not settled. That puts (+6/+5) 0.73 eV, (+5/+4) 0.68 eV and (+4/+3) 0.13 eV below HSE06's conduction-band bottom. Not all of that study's levels are settled.", "At a charge of +4, with two unpaired electrons and 65% of the atoms' spin on one W, it has 4 S at 2.30 to 2.39 Å. At a charge of +3, with three unpaired electrons and 56% of the atoms' spin on one W, it has 4 S at 2.30 to 2.42 Å.", "The defect's own relaxation in DD-RSH-CAM gained 0.01 eV at +6, 0.02 eV at +5, 0.02 eV at +4, 0.02 eV at +3, 0.02 eV at +2, 0.02 eV at +1 and 0.04 eV at 0.", "Where W has a partly filled d or f shell, its levels are less sure, since its starting structures and spins come from semilocal functionals, and a hybrid too can misplace such a shell.", "These further numbers aren't settled. Another state at a charge of +2 isn't counted, since a carrier has a wide orbital, which in so small a cell gains too much by exchange with itself. If it is counted, then by DD-RSH-CAM's own states, at +6, +5, +4, +3, +2, +1 and 0, (+3/+2) lies 0.03 eV inside the conduction band, (+2/+1) lies 0.03 eV inside the conduction band and (+1/0) lies 0.55 eV inside the conduction band. The energy of so spread an electron depends on the cell. At its one k-point, the perfect crystal's lowest empty level lies 0.37 eV above the conduction-band bottom, and the electron gains up to 0.12 eV by exchange with itself."]}, "run_times": ["HSE06 single point, with a search for lower states, in our DFT code (54 atoms): 217 s on 8 vCPUs (AMD EPYC).", "HSE06 relaxation, with a search for lower states, in our DFT code, 12 runs (54 to 55 atoms): 83 to 1,725 s each on 8 vCPUs (AMD EPYC, Intel Xeon).", "HSE06 band edges of the host in our DFT code (2 atoms): 6 s on 16 vCPUs (AMD EPYC).", "DD-RSH-CAM single point, with a search for lower states, in our DFT code (54 atoms): 267 s on 8 vCPUs (AMD EPYC).", "DD-RSH-CAM relaxation, with a search for lower states, in our DFT code, 12 runs (54 to 55 atoms): 235 to 1,868 s each on 8 vCPUs (AMD EPYC, Intel Xeon).", "DD-RSH-CAM band edges of the host in our DFT code (2 atoms): 12 s on 16 vCPUs (Intel Xeon).", "HSE06 single point of a reference in our DFT code (1 atoms): 14 s on 8 vCPUs (AMD EPYC).", "r²SCAN+rVV10 single point, with a search for lower states, in our DFT code, 6 runs (54 to 55 atoms): 29 to 270 s each on 8 vCPUs (AMD EPYC, Intel Xeon).", "r²SCAN+rVV10 single point of a reference in our DFT code (1 atoms): 5 s on 8 vCPUs (Intel Xeon).", "G₀W₀ of the host in our DFT code (2 atoms): 11 s on 16 vCPUs (AMD EPYC).", "G₀W₀ of a doped supercell in our DFT code (55 atoms): 98 s on 16 vCPUs (AMD EPYC)."]}